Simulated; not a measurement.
{"formula": "LaPtGa2", "space_group": "Cmcm", "property": "relaxed structure and formation energy", "method": {"name": "r²SCAN", "program": "dft", "known_error": "On alloys and other crystals with few anions or none in our tests, it missed measured formation enthalpies by 0.05 eV per atom and volumes by 1.5% on average. Its competing phases and elements may have used any of our builds. Put on one zero, their energies agreed within 0.13 meV per atom in nine of ten, but about one magnetic run in fifty ended in another state."}, "notes": ["A learned potential took the relaxation's first steps, and DFT finished it. No distortion of lower symmetry was looked for, except any that an order of spins or orbitals brings, so the crystal may be unstable against one.", "The values with spin–orbit coupling rest on a further run, with no atom moved. All the others leave it out.", "The hull is built from a list of measured and predicted phases of these elements, in the same method. Most of those were relaxed by a learned potential and then loosely by DFT, which in a few left the potential's cell as it was.", "In our tests the cohesive energies of 22 transition metals missed by 0.4 eV per atom on average, and a compound carries its elements' errors in proportion.", "The states at the Fermi level are averaged over about 0.1 eV.", "A label such as Ga1 counts that element's sites, in the structure's order.", "The formation energy is relative to double hcp La, fcc Pt and α-Ga."], "structure": {"cell": {"a": 4.409, "b": 17.913, "c": 4.314}, "sites": [["La", "4c", 0, 0.1087, 0.25], ["Pt", "4c", 0, 0.3248, 0.25], ["Ga", "4c", 0, 0.4639, 0.25], ["Ga", "4c", 0, 0.7514, 0.25]], "relaxed_in": "r²SCAN", "before_relaxation": {"source": "a guess, made by putting other elements into another crystal's structure, and relaxing or resizing it with learned potentials", "space_group": "Cmcm", "cell": {"a": 4.357, "b": 17.957, "c": 4.379}, "sites": [["La", "4c", 0, 0.1076, 0.25], ["Pt", "4c", 0, 0.3227, 0.25], ["Ga", "4c", 0, 0.4629, 0.25], ["Ga", "4c", 0, 0.7496, 0.25]]}}, "values": {"formation_energy_eV_per_atom": -1.013, "energy_above_hull_meV_per_atom": 0, "cohesive_energy_eV_per_atom": 4.84, "band_gap_eV": 0.0, "states_at_fermi_level_per_eV_per_atom": 0.6, "unenhanced_sommerfeld_coefficient_mJ_per_K2_per_mol_of_atoms": 1.42, "density_g_per_cm3": 9.23, "volume_Å3_per_atom": 21.29, "magnetic_order": "none", "formation_energy_with_spin_orbit_eV_per_atom": -1.007, "band_gap_with_spin_orbit_eV": 0.0, "states_at_fermi_level_with_spin_orbit_per_eV_per_atom": 0.6, "dimensions_of_bonding": 3, "is_polar": false, "nearest_neighbours_Å": {"Pt–Ga": 2.49, "La–Pt": 3.31}, "neighbours": {"La": "4 Pt at 3.31 Å and 10 Ga at 3.31 to 3.40 Å", "Pt": "5 Ga (1 at 2.49, 2 at 2.55 and 2 at 2.57 Å) and 4 La at 3.31 Å", "Ga1": "1 Pt at 2.49 Å, 2 Ga at 2.51 Å and 6 La (4 at 3.35 and 2 at 3.40 Å)", "Ga2": "4 Pt (2 at 2.55 and 2 at 2.57 Å), 4 Ga at 3.08 Å and 4 La (2 at 3.31 and 2 at 3.38 Å)"}, "lowest_mixture_of_other_formulas": [{"formula": "La2Pt3Ga5", "space_group": "Ibam", "share_of_atoms": 0.5, "formation_energy_eV_per_atom": -1.019, "structure_is_from": "Alexandria"}, {"formula": "La3Pt4Ga4", "space_group": "Immm", "share_of_atoms": 0.275, "formation_energy_eV_per_atom": -1.119, "structure_is_by_analogy": true}, {"formula": "LaGa2", "space_group": "P6/mmm", "share_of_atoms": 0.225, "formation_energy_eV_per_atom": -0.819, "structure_is_from": "the Materials Project"}], "energy_above_that_mixture_meV_per_atom": -11}, "notes_on_the_results": {"notes": ["Learned potentials relaxed some other structures of this formula and put them higher, and DFT didn't calculate them, so one may still be lower. Of those with another symmetry than this one, the nearest is in space group Cmmm, and is estimated to lie about 50 meV per atom higher.", "The relaxed crystal is itself among the listed phases, one built by analogy with a form of LaAuGa₂.", "No lower state came from starting with parallel or opposed spins."]}, "run_times": {"relaxation_and_ground_state": ["The learned potential PET-MAD, first guess at the structure, which DFT may not use (8 atoms): 17 s on 4 vCPUs (AMD EPYC).", "r²SCAN single point, 9 runs (8 atoms): from 8 s (196 k-points, light settings) to 25 s (196 k-points, spin-polarised, light settings) on 4 vCPUs (AMD EPYC), summing to 2.2 min.", "r²SCAN single point, 4 runs (16 atoms, spin-polarised, light settings): from 14 s (98 k-points) to 23 s (120 k-points) on 16 vCPUs (AMD EPYC), summing to 75 s.", "r²SCAN relaxation, 2 runs (8 atoms): 10 s (280 k-points, 5 steps) and 14 s (512 k-points, 4 steps) on 16 vCPUs (AMD EPYC).", "r²SCAN single point with band energies (8 atoms, 270 k-points, bands at 238 k-points): 12 s on 16 vCPUs (AMD EPYC).", "r²SCAN single point with density of states (8 atoms, 100 k-points, 800-point k-mesh for the density of states): 20 s on 4 vCPUs (AMD EPYC).", "r²SCAN+SOC single point with density of states (8 atoms, 100 k-points, 800-point k-mesh for the density of states): 25 s on 16 vCPUs (AMD EPYC).", "Together these used 47 vCPU-minutes."]}}